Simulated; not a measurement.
{"formula": "Y3Co2Zn9", "space_group": "Immm", "property": "orbital make-up of the electronic states", "method": {"name": "r²SCAN, with Löwdin's projections of the states", "program": "our DFT code", "known_error": "In our tests on 61 crystals, our DFT code and VASP agreed within 0.05 eV on a centre and 1 point on a share nine times in ten, but another choice of orbitals often changes a share by 10 to 60% of itself, and typically moves a centre by 0.1 eV, or by 0.3 for an early metal's d and 0.7 for a metal's p."}, "notes": ["Our DFT code projects the states on free atoms' orbitals, made orthogonal by Löwdin's method, and our own script averages over energy, so counts and shares are approximate.", "A shell's centre is the mean energy of the middle 80% of its filled states, over all its element's atoms, and its marks are the means around their 10% and 90% points. Its count includes its share of the bonds, so a formally empty shell has one too.", "In our tests against measurement (in arXiv:1505.05245 and arXiv:2007.11150), r²SCAN put the d states of Zn and Cd 1.6 to 3.2 eV too high.", "Energies are from the Fermi level, and states are counted down to −12 eV, or −17 for Y 4d and Zn 3d. A shell may have gaps between its marks, so its centre is a mean and needn't be a level. Weight in a distant band can pull a mark far out, and the centre too.", "Densities of states are of both spins, and are converged to about 5%, except beside narrow peaks and in dips. Those at the Fermi level are averaged over about 0.1 eV, so beside a steep edge they take in its tail.", "The rest of the states lies in shells that aren't named, such as most elements' outer s, or in no orbital, as between the atoms. Most metals' empty p shells aren't projected on, so their neighbours' counts and shares take in part of that weight.", "The d shell of Y is wide enough to take in part of the neighbours' states, so its weight in the filled states and at the Fermi level can be too high.", "The remaining notes are on the crystal's structure and ground state.", "r²SCAN puts the magnetic metals Cr, Fe and Co too low in energy beside many of their compounds, so one that has been made can seem unstable, most of all where that element is among its competing phases.", "r²SCAN can give a metal moments that are too large, or that the real one lacks, and can choose the wrong order."], "values": {"filled_shells": {"Y 4d": {"electrons_per_atom": 2.7, "centre_eV": -2.14, "lower_mark_eV": -6.2, "upper_mark_eV": -0.3}, "Co 3d": {"electrons_per_atom": 7.9, "centre_eV": -2.09, "lower_mark_eV": -3.5, "upper_mark_eV": -0.8}, "Zn 3d": {"electrons_per_atom": 9.9, "centre_eV": -7.4, "lower_mark_eV": -7.9, "upper_mark_eV": -6.9}}, "states_at_the_fermi_level_per_eV_per_atom": 0.55, "mean_states_per_eV_per_atom_in_ranges_from_the_fermi_level": {"−1.5 to 0 eV": 0.68, "−0.3 to 0 eV": 0.53, "0 to 0.3 eV": 0.53, "0 to 1.5 eV": 0.47}, "shares_at_the_fermi_level_percent": {"Y 4d": 44, "Co 3d": 17, "Zn 3d": 1, "the rest": 37}, "states_at_the_fermi_level_per_eV_per_atom_of_its_element": {"Y 4d": 1.13, "Co 3d": 0.67, "Zn 3d": 0.012}}, "structure": {"cell": {"a": 4.288, "b": 8.737, "c": 12.679}, "sites": [["Y", "2a", 0, 0, 0], ["Y", "4i", 0, 0, 0.3053], ["Co", "4h", 0, 0.1899, 0.5], ["Zn", "2d", 0.5, 0, 0.5], ["Zn", "8l", 0, 0.281, 0.1291], ["Zn", "8l", 0, 0.3577, 0.3397]], "relaxed_in": "r²SCAN", "starting_structure": "a calculated one from the Alexandria database"}, "ground_state": {"method": "r²SCAN", "program": "our DFT code", "energy_above_hull_meV_per_atom": 60, "magnetic_order": "antiferromagnetic"}, "notes_on_the_results": {"notes": ["Within 1.5 eV of the Fermi level the density of states, per eV and atom and averaged over about 0.1 eV, is highest (0.96) at −1.20 eV. It stays above half of that from −1.68 to +0.33 eV, which reaches beyond those 1.5 eV. Within 1.5 eV of the Fermi level it is lowest (0.41) at +1.30 eV."]}, "run_times": {"this_property": ["Our DFT code, r²SCAN single point with density of states (28 atoms, 5×5×5 k-mesh, 9×9×9 k-mesh for the density of states, spin-polarised): 3.8 min on 16 vCPUs (AMD EPYC)."]}}